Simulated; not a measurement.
{"formula": "GdCuPb", "space_group": "P6_3/mmc", "property": "electric field gradients and quadrupole couplings", "method": {"name": "r²SCAN", "program": "dft", "known_error": "In our tests on 74 crystals, none a known magnet or with a U, 83 quadrupole couplings lay typically 10% from the measured ones, but small ones can be far off, and in four salts with nearly degenerate d orbitals Fe's Mössbauer splittings were mostly 1.6 to 3 times too large."}, "notes": ["The gradients are for atoms at rest. Vzz is the tensor's principal value of largest size. A coupling is the size of eQVzz/h, for the isotope's tabulated quadrupole moment Q (Stone, IAEA, INDC(NDS)-0833, 2021).", "Spin–orbit coupling is left out, which can move the gradients at and beside Gd and Pb. In our tests it moved some heavy elements' by next to nothing, and Bi's in Bi₂Se₃ by over half.", "The gradient at Gd is less sure than the known error says: in our tests on three metals, Gd's was 0.4 to 1.6 times the measured one.", "We haven't compared a gradient at Pb with measurement, so the known error doesn't cover it.", "The gradients are those of the magnetic state, whose order, uneven filling of the orbitals or slight distortion can give a site a gradient or an asymmetry that the structure's symmetry forbids. Where it makes a site's atoms differ, the largest is given. An NQR line leaves out the hyperfine field of that order, which would split it.", "The remaining notes are on the crystal's structure and ground state.", "A real form can lie above another if it is made at high pressure or temperature. DFT can also misrank two forms, as r²SCAN puts rutile above anatase, and hcp Co above bcc.", "r²SCAN can choose the wrong magnetic order in a metal."], "caution": "Some of these results are doubtful; see the notes after them.", "values": {"sites": {"Gd": {"Vzz_1e21_V_per_m2": -2.9, "asymmetry": 0.07, "isotope": "155Gd", "quadrupole_coupling_size_MHz": 89.0, "highest_NQR_line_MHz": 44.5}, "Cu": {"Vzz_1e21_V_per_m2": 3.15, "asymmetry": 0.03, "Vzz_axis": "along c", "isotope": "63Cu", "quadrupole_coupling_size_MHz": 16.8, "highest_NQR_line_MHz": 8.38}, "Pb": {"Vzz_1e21_V_per_m2": 7.29, "asymmetry": 0.06}}}, "structure": {"cell": {"a": 4.587, "c": 7.581}, "sites": [["Gd", "2a", 0, 0, 0], ["Cu", "2c", "1/3", "2/3", 0.25], ["Pb", "2d", "1/3", "2/3", 0.75]], "relaxed_in": "r²SCAN", "starting_structure": "a calculated one from the Materials Project"}, "ground_state": {"method": "r²SCAN", "program": "dft", "energy_above_hull_meV_per_atom": 69, "magnetic_order": "antiferromagnetic"}, "notes_on_the_results": {"notes": ["By Löwdin's projections, Cu's d orbitals hold 9.76 electrons, and dxy + dx²−y² − (dxz + dyz)/2 − dz² is −0.06, with z along the axis of Vzz. These counts move charge from anions to cations, so they compare only between sites with like neighbours, and to about 0.03 electron. A positive imbalance makes Vzz more positive, but uneven p orbitals, which aren't counted, often outweigh it.", "At Gd and Pb, a coarser mesh of k-points may change the gradient by up to a quarter, or by 0.04 × 10²¹ V/m² where it is small.", "The remaining notes are on the crystal's structure and ground state.", "The crystal lies 69 meV per atom above another structure of this formula, one built by analogy with a form of GdAuPb, in space group F-43m."]}, "run_times": {"this_property": ["r²SCAN single point with electric field gradients, 2 runs (12 atoms, spin-polarised): 73 s (320 k-points) and 1.8 min (686 k-points) on 16 vCPUs (AMD EPYC).", "r²SCAN single point (12 atoms, 504 k-points, spin-polarised): 2.0 min on 16 vCPUs (AMD EPYC).", "Together these used 81 vCPU-minutes."]}}